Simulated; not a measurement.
{"formula": "AlTe", "space_group": "Fmm2", "property": "one free layer's structure and bands, and the energy to peel it off the crystal", "method": {"name": "r²SCAN+rVV10, with HSE06 for the gap that is marked so", "program": "dft", "known_error": "In our tests its exfoliation energies lay within the wide scatter of measurements for three crystals and 35% under the one measurement for a fourth, the gaps of 11 monolayers were on average a fifth narrower than tunnelling spectra give on a substrate (which itself narrows them), and the ionisation energies of three dichalcogenides were within 0.15 eV of the usual values on a substrate, so that with the narrow gaps their affinities came out 0.4 to 0.6 eV too large, while wide-gap BN's ionisation energy was 1.5 eV too small. Those tests were all without HSE06."}, "notes": ["The layer's other figures leave out spin–orbit coupling.", "The shortest contact between the crystal's layers is Te–Te.", "The layer was relaxed with about 14 Å of vacuum between its images, keeping its symmetry, and wasn't tested for distortions or unstable vibrations. Its cell is converged to about 0.3% by its stress, with any steps made between relaxations in fixed cells.", "The space group and the ground state are the bulk crystal's, as are the sizes of the errors in the later notes, though their warnings about the method hold for the layer too.", "The remaining notes are on the crystal's structure and ground state.", "Without spin–orbit coupling, a narrow gap in r²SCAN+rVV10 of a compound of Sb, Te, Hg or Tl can be too wide as well as too narrow."], "caution": "Some of these results are doubtful; see the notes after them.", "values": {"exfoliation_energy_meV_per_Å2": 12.8, "exfoliation_energy_meV_per_atom": 46, "exfoliation_energy_from_a_better_stacking_meV_per_Å2": 13.9, "layer_band_gap_eV": 2.1, "layer_gap_is_direct": false, "layer_least_direct_gap_eV": 2.7, "layer_valence_top_at": "a point 0.2 of the way from Γ to K", "layer_conduction_bottom_at": "M", "layer_band_gap_hse06_eV": 2.46, "layer_band_gap_with_spin_orbit_eV": 1.98, "layer_ionisation_energy_eV": 5.59, "layer_electron_affinity_eV": 3.49, "layer_magnetic_order": "none", "layer_thickness_between_outermost_nuclei_Å": 5.1, "layer_strain_when_freed_percent": {"least": -0.3, "greatest": 0.3}, "layer_spacing_in_the_crystal_Å": 8.8, "shortest_contact_between_layers_Å": 4.23}, "structure": {"free_layer": {"layer_group_in_its_standard_setting": "p-6m2", "cell": {"a": 4.078, "b": 4.078, "gamma": 120.0}, "columns": ["element", "x", "y", "height_Å"], "atoms": [["Al", 0.6667, 0.3333, -1.282], ["Al", 0.6667, 0.3333, 1.282], ["Te", 0.3333, 0.6667, -2.55], ["Te", 0.3333, 0.6667, 2.55]], "relaxed_in": "r²SCAN+rVV10"}, "bulk_crystal": {"cell": {"a": 4.092, "b": 17.608, "c": 7.044}, "sites": [["Al", "8c", 0, 0.0728, 0], ["Te", "8c", 0, 0.1448, 0.3341]], "relaxed_in": "r²SCAN+rVV10", "starting_structure": "a calculated one from the Alexandria database"}}, "ground_state": {"method": "r²SCAN+rVV10", "program": "dft", "energy_above_hull_meV_per_atom": 6, "magnetic_order": "none"}, "notes_on_the_results": {"notes": ["By an estimate from runs of rigid layers, the crystal would gain 1.1 meV/Å² by sliding its layers to another stacking.", "Where the edges lie is less sure than the gap, since other valleys may come close.", "In HSE06, by the DFT code, at the same positions and without spin–orbit coupling, the layer's gap is 2.46 eV, indirect by 0.63 eV. The crystal's gap in HSE06 is 1.50 eV.", "In the DFT code's r²SCAN+rVV10, the layer's gap is 1.98 eV with spin–orbit coupling and 2.10 eV without.", "The remaining notes are on the crystal's structure and ground state.", "The crystal's relaxation began in space group C2 with 4 atoms in the primitive cell, and ended within 0.03 Å of the higher symmetry of space group Fmm2."]}, "run_times": {"this_property": ["r²SCAN+rVV10 single point, 15 runs (4 atoms): from 5 s (36 k-points, cell with vacuum) to 14 s (108 k-points) on 4 vCPUs (AMD EPYC), summing to 2.5 min.", "r²SCAN+rVV10 relaxation in a fixed cell, 4 runs (4 atoms, 36 k-points, cell with vacuum): from 11 s (3 steps) to 16 s (4 steps) on 4 vCPUs (AMD EPYC), summing to 53 s.", "r²SCAN+rVV10 single point with band energies, 8 runs (4 atoms, 36 k-points, cell with vacuum): from 9 s (bands at 47 k-points) to 17 s (bands at 21 k-points) on 4 vCPUs (AMD EPYC), summing to 1.8 min.", "HSE06 single point with band energies, 2 runs (4 atoms): 10 s (120 k-points, bands at 4 k-points) and 17 s (72 k-points, bands at 2 k-points, cell with vacuum) on 16 vCPUs (AMD EPYC).", "r²SCAN+rVV10+SOC single point with band energies (4 atoms, 25 k-points, bands at 12 k-points, cell with vacuum): 17 s on 4 vCPUs (AMD EPYC).", "r²SCAN+rVV10+SOC single point with band energies (4 atoms, 25 k-points, with a search for the band edges over many further k-points, cell with vacuum): 7 s on 16 vCPUs (AMD EPYC).", "Together these used 31 vCPU-minutes."]}}